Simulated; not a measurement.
{"formula": "NbFeIrGa", "space_group": "F-43m", "property": "altermagnetism and spin splitting", "method": {"name": "r²SCAN", "program": "dft", "known_error": "Its classing of a given order agreed with a second analysis for all 137 antiferromagnets in our tests, so it is as sure as the calculated order and structure."}, "notes": ["The values leave out spin–orbit coupling.", "The remaining notes are on the crystal's structure and ground state.", "r²SCAN puts the magnetic metals Cr, Fe and Co too low in energy beside many of their compounds, so one that has been made can seem unstable, most of all where that element is among its competing phases.", "r²SCAN can give a metal moments that are too large, or that the real one lacks, and can choose the wrong order."], "caution": "The crystal's structure or ground state is in some doubt; see the notes after the results.", "structure": {"cell": {"a": 6.139}, "sites": [["Nb", "4a", 0, 0, 0], ["Fe", "4c", 0.25, 0.25, 0.25], ["Ir", "4d", 0.75, 0.75, 0.75], ["Ga", "4b", 0.5, 0.5, 0.5]], "relaxed_in": "r²SCAN", "starting_structure": "a calculated one from the Open Quantum Materials Database"}, "values": {"is_altermagnet": false, "largest_spin_moment_within_a_sphere_μB": 2.31}, "ground_state": {"method": "r²SCAN", "program": "dft", "energy_above_hull_meV_per_atom": 72, "magnetic_order": "antiferromagnetic"}, "notes_on_the_results": {"notes": ["In the calculated order, spins are opposed in 2/3 of the Fe–Fe pairs at 4.34 Å and in none at 6.14 Å. The real crystal's pattern can be another.", "It isn't an altermagnet, since a translation takes one spin's atoms to the other's, which makes the two spins' bands the same at every k-point. None of the orders that were searched is one.", "The remaining notes are on the crystal's structure and ground state.", "In its magnetic order, a distortion strains the crystal by up to 1.9%, which is averaged out in the structure that is given."]}}